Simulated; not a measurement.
{"formula": "Cs2Cu2AuBr6", "space_group": "C2/m", "property": "optical response and colour of a metal", "method": {"name": "r²SCAN+rVV10", "program": "dft", "known_error": "In our tests on 21 metals, its reflectance near 633 nm missed the measured one by 4 percentage points in the median, but by 19 to 28 in copper, TiN and AuAl₂, and in an earlier test by 38 in VN."}, "notes": ["The spectrum is that of independent particles, without local fields or spin–orbit coupling. The free electrons' damping isn't calculated, but taken as 0.1 eV. The transitions between bands are smeared by 0.1 eV, and their lifetimes, which would smooth peaks and dips, are left out.", "A reflectance is a flat surface's at normal incidence, and the colour is that of its mirror reflection in daylight. They and ε are means over polarisations. The film is free-standing and has that mean ε, and the sunlight is AM1.5G. The sphere is far smaller than the wavelength, and a value for a range is a mean over photon energy.", "The lowest plasmon is taken as the first energy at which ε₁ rises through zero with an ε₂ under 2, or under 5 if that zero is sharp. The strongest peak of energy loss can lie far higher. Over 8 eV ε₁ often grazes zero, so the plasmon can be many eV wide, and another zero could have counted. Its energy hasn't been tested against measurement.", "The remaining notes are on the crystal's structure and ground state.", "r²SCAN binds monovalent Cu in halides too weakly against divalent Cu and the metal, by 0.3 to 0.5 eV for each Cu atom in our tests against measurement. So it makes the real CuCl, CuBr and CuI unstable, and halides with less Cu too stable."], "structure": {"cell": {"a": 14.069, "b": 7.344, "c": 7.311, "beta": 114.79}, "sites": [["Cs", "4i", 0.2247, 0, 0.7134], ["Cu", "4i", 0.4369, 0, 0.3086], ["Au", "2a", 0, 0, 0], ["Br", "4i", 0.2593, 0, 0.2303], ["Br", "8j", 0.0339, 0.2487, 0.2757]], "relaxed_in": "r²SCAN+rVV10", "starting_structure": "a calculated one from the Alexandria database"}, "values": {"unscreened_plasma_energy_of_free_electrons_eV": 1.61, "least_unscreened_plasma_energy_over_polarisations_eV": 0.08, "polarisation_of_plasmon_and_onset": "in the direction in which the crystal conducts best", "lowest_plasmon_eV": 19.04, "interband_onset_eV": 0.55, "reflectance_percent": {"450 nm": 12, "550 nm": 12, "633 nm": 13, "650 nm": 14}, "permittivity_at_633_nm": {"ε1": 3.8, "ε2": 1.6}, "interband_ε2": {"0.5 eV": 1.5, "0.75 eV": 4.3, "1 eV": 2.5, "1.25 eV": 1.2, "1.5 eV": 1.3, "2 eV": 1.7, "3 eV": 1.4, "5 eV": 1.6}, "colour_CIELAB": {"L*": 42, "a*": 1, "b*": 1, "C*": 2}, "sunlight_absorbed_by_an_opaque_piece_percent": 83, "daylight_through_a_10_nm_film_percent": 82, "width_of_hyperbolic_range_eV": 0.31, "absorption_of_a_small_sphere_in_water_um2_per_um3": {"400 to 700 nm": 8.4, "700 to 1350 nm": 7.3}, "mean_interband_ε2_from_800_to_2500_nm": 2.4}, "ground_state": {"method": "r²SCAN+rVV10", "program": "dft", "energy_above_hull_meV_per_atom": 85, "magnetic_order": "none"}, "notes_on_the_results": {"notes": ["The free electrons' plasma energy is 1.61 eV (2.4 along b, 1.4 along c and 0.1 perpendicular to the bc plane). The plasmon is given for light polarised in the direction in which the crystal conducts best. That polarisation's ε₁ first rises through zero at 1.14 eV, but with an ε₂ of 3.7 that is too damped to count as a plasmon. With such a loss a zero counts only if its width is under a fifth of its energy, and this one's width is 0.85 eV. The lowest zero that is sharp, or has little loss, is the plasmon at 19.04 eV.", "Up to 8 eV, the mean ε₂ of the transitions between bands has a local peak of 4.5 at 0.7 eV. For light polarised in the direction in which the crystal conducts best, the ε₂ of the transitions between bands first reaches 1 at 0.55 eV. A clear window, in which it stays under 1 just above the plasmon, is looked for only where the plasmon lies under 5 eV.", "At 633 nm, by axis, ε is 1.5 + 1.6i along b, 4.1 + 1.1i at 14° from a and 5.7 + 2.0i at 39° from c. Depending on the polarisation, the reflectance runs from 8 to 18%, a contrast of 10 points.", "Between 0.5 and 5 eV, a small sphere of it in water absorbs with its most prominent peak at 1.01 eV, where its cross-section for each volume is 12 μm² per μm³ and ε is −0.50 + 2.7i for the polarisation that absorbs most. By 5 eV that cross-section has risen further, to 15. The sphere's plasmon needs ε₁ near −3.5 and a small ε₂.", "From 0.3 eV, the lowest energy that is looked at, to 0.61 eV the crystal is hyperbolic: ε₁ is negative for one polarisation and positive for another, and in both larger in size than ε₂. The loss matters least at 0.43 eV, where ε is −22 + 7.1i along b and 5.0 + 0.51i at 6° from a. Its upper end is set by the positive ε₁, and just beyond it ε is 3.8 + 4.2i at 43° from c.", "The remaining notes are on the crystal's structure and ground state.", "The ground state's Fermi level lies about 0.6 eV below a gap of about 0.3 eV, with 1 hole between them for every 11 atoms."]}, "run_times": {"this_property": ["r²SCAN+rVV10 single point with independent-particle optics (11 atoms, 180 k-points, 90-point k-mesh for the optics, 151 bands, k·p interpolation between the k-points): 19 s on 16 vCPUs (AMD EPYC)."]}}